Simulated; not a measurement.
{"formula": "RbLiHfS3", "space_group": "Cmcm", "property": "point defect", "of": {"defect": "F on S's site", "site": ["S", "4c", 0, 0.9517, 0.25]}, "method": {"name": "HSE06 supercell at one k-point, with the atoms held where r²SCAN left them after a search in PBEsol, and corrected for its size", "program": "VASP 6.6.1, with our DFT code for the band gap and the permittivities, and pydefect 0.10.1 for the correction"}, "notes": ["Charges from +1 to −1 were calculated, in a supercell of 60 atoms whose images lie 10.0 Å apart. There, at one mean-value k-point, away from Γ, VASP relaxed twelve defect structures with PBEsol, and then, with r²SCAN, the best at each charge that the defect held. A relaxation stops, often at its first step in the second functional, once it is predicted to gain under 4 meV more in the first or 8 meV in the second, and that gain is counted. One that runs out of steps may have up to 50 meV left. The size correction (after Kumagai and Oba) uses a static permittivity of 7 to 42 by axis. Of two sites it is on the one that is lowest at a charge of +1, by 0.18 eV in PBEsol. Its other charges were started only there, and on another site its levels may differ.", "Only the nearest neighbours are listed, so longer bonds may be left out.", "The remaining notes are on the crystal's structure and ground state.", "The gap in r²SCAN is typically 20 to 30% too narrow, by our tests."], "caution": "Some of these results are doubtful; see the notes after them.", "values": {"host_band_gap_eV": 2.51, "stable_charges": [1, 0], "further_charges_may_be_stable": true, "transition_levels": [{"charges": "+1/0", "above_valence_band_eV": 2.5, "below_conduction_band_eV": 0.02, "kind": "shallow donor"}]}, "structure": {"cell": {"a": 3.789, "b": 14.504, "c": 9.967}, "sites": [["Rb", "4c", 0, 0.2624, 0.25], ["Li", "4c", 0, 0.5432, 0.25], ["Hf", "4a", 0, 0, 0], ["S", "4c", 0, 0.9517, 0.25], ["S", "8f", 0, 0.3837, 0.5433]], "relaxed_in": "r²SCAN", "starting_structure": "a calculated one, made by putting other elements into a structure from the Materials Project or the Crystallography Open Database and relaxing it with the learned potential PET-OMat"}, "ground_state": {"method": "r²SCAN", "program": "our DFT code", "energy_above_hull_meV_per_atom": 6, "magnetic_order": "none"}, "notes_on_the_results": {"notes": ["VASP then ran HSE06 on two of the defect's structures and on the perfect cell, with the atoms held. Those are the states that were stable in r²SCAN or might become so, and the hybrid hasn't tested any other charge. The valence-band top is the perfect cell's highest level, moved by r²SCAN's step from its k-point to the true top, and the gap of 2.5 eV is HSE06's by our DFT code. These values leave out spin–orbit coupling, which narrows the ground state's gap by 0.02 eV.", "As the Fermi level rises through the gap, the defect's charge goes from +1 to 0. (+1/0) is shallow: no deeper state of its electron was found, and a hydrogen-like model with a calculated band mass of 0.58 free-electron masses binds it by roughly 0.016 eV. No negative state was found to be stable in the gap.", "Counting from the valence-band top, the study from r²SCAN's energies, in the same gap, has (+1/0) shallow, about 0.016 eV from the conduction-band bottom by a hydrogen-like model.", "At a charge of +1, it has 2 Li at 1.93 Å and 1 Hf at 2.09 Å, where S had 2 Li at 2.31 Å and 2 Hf at 2.59 Å (of which 1 Hf is now 3.24 Å away), and lies 0.5 Å off the site.", "In HSE06 some of the charge is in a band at a charge of 0, so that state is left out.", "At a charge of −1 the extra electrons spread widely from each of the search's usual starting structures that settled in PBEsol, whose conduction band lies too low. So four distorted starting structures were relaxed again at a k-point where that band lies 0.42 eV higher. None gave a settled structure with those electrons localised in the gap. A DX centre isn't ruled out.", "These further numbers aren't settled. A state at a charge of 0 isn't counted, since some of the charge is in a band. If it is counted, then by HSE06's own states, at +1 and 0, (+1/0) lies 0.02 eV inside the conduction band. The energy of so spread an electron depends on the cell. At its one k-point, the perfect crystal's lowest empty level lies 0.16 eV above the conduction-band bottom, and the electron gains up to 0.10 eV by exchange with itself.", "A shallow level's depth isn't the hybrid's own, since the model takes its mass and permittivity from the study in r²SCAN. HSE06 often makes so wide a gap too narrow, by a few tenths of an eV or, in the widest, by over 2 eV, so levels may lie further from one edge or both than is given, and one just inside the true gap may be missed.", "Another form of this crystal is 2 meV per atom lower, so this one may be unstable to a distortion that this supercell can't hold."], "on_the_method": {"known_error": "Twenty donors' levels were 0.13 eV from measured ones on average, but the eight deeper than 0.1 eV were 0.3 off and the worst 1.2."}}, "run_times": {"this_property": ["Our DFT code, r²SCAN single point (12 atoms, 48 k-points): 9 s on 4 vCPUs (AMD EPYC).", "Our DFT code, HSE06 single point with band energies (12 atoms, 48 k-points, bands at 3 k-points): 77 s on 16 vCPUs (AMD EPYC).", "Our DFT code, r²SCAN single point with band energies (12 atoms, 80 k-points, bands at 4 k-points): 11 s on 4 vCPUs (AMD EPYC).", "Our DFT code, r²SCAN DFPT Γ-point phonons, permittivity and Born charges with their ground state (12 atoms, 81 k-points, 375-point k-mesh for the density and further k-points of its own for the field's response): 87 s on 16 vCPUs (AMD EPYC).", "pydefect, finite-size charge corrections, 11 runs: 2 to 4 s each on 4 vCPUs (Intel Xeon), summing to 26 s.", "Its runs, timed or not, include those on the perfect crystal, and the semilocal search for the defect's structures."]}}